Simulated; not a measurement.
{"formula": "CdSe", "space_group": "P6_3mc", "property": "the gap in a hybrid whose share of exact exchange follows the crystal's screening", "method": {"name": "a dielectric-dependent hybrid, starting from the crystal as relaxed in r²SCAN+rVV10", "program": "dft", "run_in": "DD-r²SCANH with spin–orbit coupling", "in_general": "DD-r²SCANH is r²SCAN with a share 1/ε∞ of exact exchange at every range. Elements beyond Ni bring spin–orbit coupling, except beside some lanthanides. Zero-point motion, narrowing wide gaps by up to 1 eV, is omitted. Allowing for both, over 39 solids (Riemelmoser et al., 2026, Nat. Commun. 17, 8323) its mean error was 0.1 eV for gaps under 4.5 eV and 0.4 above. HSE06 rivals it only below 2 eV. The DFT code gives the permittivity and the levels, and our own scripts find the band edges among them.", "caveats": ["This hybrid has no fitted number, but its authors chose r²SCAN as its base by agreement with measured band gaps, and this crystal may have been among those compared."]}, "values": {"band_gap_by_DD-r²SCANH_in_eV": 1.84, "excess_of_the_least_direct_gap_over_the_band_gap_by_DD-r²SCANH_in_eV": 0, "electronic_permittivity_by_r²SCAN": 6.36}, "structure": {"cell": {"a": 4.317, "c": 7.041}, "sites": [["Cd", "2b", "1/3", "2/3", 0], ["Se", "2b", "1/3", "2/3", 0.3759]], "relaxed_in": "r²SCAN+rVV10", "starting_structure": "a measured one from the Crystallography Open Database"}, "notes_on_the_results": {"notes": ["The DFT code calculated the crystal as relaxed in r²SCAN+rVV10, with no atom moved, in the dielectric-dependent hybrid DD-r²SCANH, which here is r²SCAN with 15.7% exact exchange at every range.", "That share is the inverse of the electronic permittivity, which by perturbation theory in r²SCAN is 6.36, the mean of the principal values 6.33, 6.33 and 6.42.", "Band gap in DD-r²SCANH, with spin–orbit coupling: 1.84 eV, direct, at Γ. Without the coupling the band gap is 1.97 eV."]}, "run_times": {"this_calculation": ["r²SCAN DFPT permittivity and Born charges with their ground state (4 atoms, 245 k-points, 1,568-point k-mesh for the field's response in a reduced basis): 3.5 min on 4 vCPUs (Intel Xeon).", "r²SCAN-based global hybrid single point (4 atoms, 196 k-points): 19 s on 16 vCPUs (Intel Xeon).", "r²SCAN+SOC single point with band energies (4 atoms, 75 k-points, with a search for the band edges over many further k-points): 40 s on 16 vCPUs (Intel Xeon).", "r²SCAN-based global hybrid+SOC single point (4 atoms, 196 k-points): 5.0 min on 16 vCPUs (Intel Xeon).", "Together these used 1.8 vCPU-hours."]}}